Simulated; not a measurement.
{"formula": "RbC4O2N2H3S", "space_group": "C2/m", "property": "refractive index and optical absorption", "method": {"name": "r²SCAN by independent particles, moved to HSE06's gap, without excitons, local fields, phonons or spin–orbit coupling", "program": "dft", "known_error": "In our tests on 54 crystals with direct gaps over 1.2 eV, it missed the refractive index measured below the gap by 3% on average, while Abbe numbers were about a quarter too high, and absorption near the edge was often only half the measured."}, "notes": ["Local fields, which are strong in a molecule or a molecular ion, would lower the index most along its bonds, and can halve the birefringence, though they hardly changed a carbonate's.", "The onsets share the error of HSE06's gap. In our tests on 150 semiconductors to which it gave 1 to 4 eV, HSE06 missed the measured gap by 0.3 eV on average, and was up to about 1 eV too narrow in ionic ones.", "Coordinates of k are in the reciprocal axes of the conventional cell.", "The remaining notes are on the crystal's structure and ground state.", "The gap in r²SCAN is typically 20 to 30% too narrow, by our tests."], "structure": {"cell": {"a": 7.691, "b": 11.765, "c": 7.581, "beta": 100.38}, "sites": [["Rb", "4g", 0, 0.2501, 0], ["C", "4i", 0.1763, 0, 0.7187], ["C", "4i", 0.2737, 0, 0.3825], ["C", "8j", 0.2075, 0.1032, 0.6396], ["O", "8j", 0.197, 0.2003, 0.7077], ["N", "8j", 0.2447, 0.4025, 0.5295], ["H", "4i", 0.1381, 0, 0.8487], ["H", "8j", 0.2258, 0.3268, 0.5931], ["S", "4i", 0.3151, 0, 0.1709]], "relaxed_in": "r²SCAN", "starting_structure": "a measured one from the Crystallography Open Database"}, "values": {"refractive_index_at_long_wavelengths": 1.8, "electronic_permittivity": 3.24, "refractive_index_at_589_nm": 1.86, "refractive_index_at_589_nm_by_polarisation": {"at 23° from a": 1.55, "along b": 1.97, "at 13° from c": 2.01}, "birefringence_at_long_wavelengths": 0.4, "birefringence_at_589_nm": 0.465, "abbe_number": 19, "onset_of_direct_absorption_at_1_per_μm_eV": 3.99, "onset_above_band_gap_eV": 0.01, "onset_of_direct_absorption_at_10_per_μm_eV": 4.03, "direct_absorption_at_589_nm_per_μm": 0, "efficiency_of_an_ideal_solar_cell_0.5_μm_thick_by_direct_absorption_percent": 0.0}, "ground_state": {"method": "r²SCAN", "program": "dft", "energy_above_hull_meV_per_atom": 78, "magnetic_order": "none"}, "notes_on_the_results": {"notes": ["Every transition is moved up by 0.73 eV, which makes the least direct gap 3.99 eV, as in HSE06. That is also its band gap, to within 0.02 eV.", "The transition across r²SCAN's least direct gap, at a point near k = (0, 0.44, 0), is allowed: its Kane energy 2|p|²/m is 1.18 eV, as a mean over polarisations.", "Some polarisation reaches 1 per μm at 3.99 eV, and at 4.37 eV all of them do, a spread of 0.38 eV. The first polarisation lies at 21° from c and the last at 33° from a, 88° apart.", "Up to 11 eV, the mean ε₂, smoothed, has peaks of 4.3 at 5.1 eV, 3.1 at 6.1 eV, 2.6 at 7.0 eV and 2.5 at 8.6 eV."]}, "run_times": {"this_property": ["HSE06 single point with band energies (26 atoms, 18 k-points, bands at 6 k-points): 24 s on 16 vCPUs (AMD EPYC).", "r²SCAN single point with independent-particle optics (26 atoms, 60 k-points, 75 empty bands): 11 min on 4 vCPUs (AMD EPYC).", "r²SCAN single point with independent-particle optics (26 atoms, 60 k-points, 1 k-point for the optics, 40 empty bands): 10 s on 16 vCPUs (AMD EPYC).", "Together these used 51 vCPU-minutes."]}}